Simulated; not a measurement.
{"formula": "K2Ag2PuTe4", "space_group": "C2/m", "property": "magnetic ordering temperature, exchange couplings and magnons", "method": {"name": "r²SCAN linear response, with a classical Monte Carlo", "program": "The DFT code and UppASD 6.0.2", "known_error": "Our tests had too few crystals with such spins to give its error."}, "notes": ["These values belong to the calculated collinear order, which may well not be the real one, and another order would have others.", "The spins are turned slightly, with all the electrons free to relax, and the energy is mapped on E = −Σ J e·e over pairs of unit vectors, so a positive J favours parallel spins.", "The response is on a k-mesh of 64 points, with 192 empty bands and a smearing of 0.05 eV.", "The Curie–Weiss temperature is much rougher than an ordering temperature, and can have the wrong sign where couplings compete.", "With the same couplings, quantum spins S would have mean-field and Curie–Weiss temperatures (S + 1)/S times as large as these classical ones.", "The remaining notes are on the crystal's structure and ground state.", "A partly filled 5f shell has several states in r²SCAN, and a calculation can end in one that is up to 0.1 eV per atom above the lowest, with another gap and another ranking of the magnetic orders.", "The ground state's band edges weren't searched for again with spin–orbit coupling, so its gap with that may be too wide. The ground state's two gaps alone don't show whether spin–orbit coupling has inverted the bands.", "r²SCAN+rVV10 can choose the wrong magnetic order, or give one to a crystal that really has none."], "caution": "Some of these results are doubtful; see the notes after them.", "values": {"neel_temperature_K": null}, "structure": {"cell": {"a": 16.191, "b": 4.457, "c": 8.362, "beta": 110.42}, "sites": [["K", "4i", 0.1327, 0, 0.5733], ["Ag", "4i", 0.3154, 0, 0.0129], ["Pu", "2a", 0, 0, 0], ["Te", "4i", 0.1987, 0, 0.2057], ["Te", "4i", 0.4881, 0, 0.2475]], "relaxed_in": "r²SCAN+rVV10", "starting_structure": "a calculated one from the Alexandria database"}, "ground_state": {"method": "r²SCAN+rVV10", "program": "dft", "energy_above_hull_meV_per_atom": 0, "magnetic_order": "antiferromagnetic"}, "notes_on_the_results": {"notes": ["Because of the f moments of Pu, none of the figures below is given as a value.", "In this calculation it is an insulator, with a gap of 0.11 eV. That is judged on a k-mesh, between whose points so narrow a gap may close. Its spins are Pu 4.23 μB, with what they induce around them. Spin–orbit coupling is left out, and the functional describes the f moments of Pu badly, so what follows may be far from the truth.", "The chief couplings in meV, each with the first atom's number of such neighbours and how their spins lie: Pu–Pu −6.86 (2 at 4.46 Å, opposed), −2.23 (2 at 8.36 Å, opposed), −1.80 (4 at 8.40 Å, half opposed), −3.90 (2 at 8.91 Å, parallel), −0.28 (4 at 9.48 Å, parallel).", "All of one atom's couplings add up to: Pu +10.4 meV. In such a sum each counts as positive where it favours this order. The model fades them out between 7 and 14 Å, and each sum is of the faded ones, though the chief couplings are given whole. In the model, parallel spins lie 21 meV per spin above this order, with the structure held.", "Cooled in UppASD, the model ends in a spiral or canted state, 3.4 meV per spin below this order. That gain is 39.5% of the cooled state's energy. In that state the Pu–Pu pairs at 4.46 Å that are opposed in this order have a mean cosine of −0.38, and the Pu–Pu pairs at 8.91 Å that are parallel in this order have a mean cosine of −0.71.", "In a classical Monte Carlo (UppASD) the cooled state orders at 37 K, against 67 K in mean field. That state isn't the collinear order that was calculated. Couplings from small turns may not hold so far from the calculated order, so they suggest only that turning some spins would lower it. The order's stiffness depends on distant couplings, which fade out of the model between 7 and 14 Å, so the Monte Carlo's figure is rough. The Curie–Weiss temperature is −122 K for these classical spins.", "In our tests this response put near neighbours' couplings up to about 4 meV too far in favour of the order that it started from. With couplings as weak as these, that can decide whether the order is stable, and raise its temperature and its magnons' energies and speeds.", "The remaining notes are on the crystal's structure and ground state.", "The ground state's moments on plutonium are the spins alone, without the orbital moments that spin–orbit coupling brings. The real moments on plutonium, and their order, may be quite different, or they may vanish.", "In r²SCAN+rVV10, a gap as narrow as this crystal's is often half the real one, or less."]}, "run_times": {"this_property": ["r²SCAN single point (18 atoms, 36 k-points, spin-polarised, light settings): 33 s on 16 vCPUs (Intel Xeon).", "r²SCAN single point with exchange couplings (18 atoms, 4×4×4 k-mesh, spin-polarised): 17 min on 32 vCPUs (Intel Xeon).", "UppASD, classical Heisenberg Monte Carlo temperature scan with the model's ground state (2 spins and 40 couplings per cell, supercells of some thousands of spins): 32 s on 16 vCPUs (AMD EPYC).", "Together these used 9.3 vCPU-hours."]}}